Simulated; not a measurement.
{"formula": "Ca3Pd2P4", "space_group": "C2/m", "property": "orbital make-up of the electronic states", "method": {"name": "r²SCAN, with Löwdin's projections of the states", "program": "our DFT code", "known_error": "In our tests on 61 crystals, our DFT code and VASP agreed within 0.05 eV on a centre and 1 point on a share nine times in ten, but another choice of orbitals often changes a share by 10 to 60% of itself, and typically moves a centre by 0.1 eV, or by 0.3 for an early metal's d and 0.7 for a metal's p."}, "notes": ["Our DFT code projects the states on free atoms' orbitals, made orthogonal by Löwdin's method, and our own script averages over energy, so counts and shares are approximate.", "A shell's centre is the mean energy of the middle 80% of its filled states, over all its element's atoms, and its marks are the means around their 10% and 90% points. Its count includes its share of the bonds, so a formally empty shell has one too.", "Energies are from the Fermi level, and states are counted down to −12 eV, or −17 for P 3p. A shell may have gaps between its marks, so its centre is a mean and needn't be a level. Weight in a distant band can pull a mark far out, and the centre too.", "Densities of states are of both spins, and are converged to about 5%, except beside narrow peaks and in dips. Those at the Fermi level are averaged over about 0.1 eV, so beside a steep edge they take in its tail.", "The rest of the states lies in shells that aren't named, such as most elements' outer s, or in no orbital, as between the atoms. Most metals' empty p shells aren't projected on, so their neighbours' counts and shares take in part of that weight.", "The empty d shell of Ca is projected on for the shares, and not for the counts.", "The d shell of Ca is wide enough to take in part of the neighbours' states, so its weight at the Fermi level can be too high."], "structure": {"cell": {"a": 10.723, "b": 4.12, "c": 7.989, "beta": 99.3}, "sites": [["Ca", "2a", 0, 0, 0], ["Ca", "4i", 0.3352, 0, 0.3314], ["Pd", "4i", 0.389, 0, 0.7209], ["P", "4i", 0.054, 0, 0.3919], ["P", "4i", 0.277, 0, 0.9449]], "relaxed_in": "r²SCAN", "starting_structure": "a calculated one from the Alexandria database"}, "values": {"filled_shells": {"Pd 4d": {"electrons_per_atom": 9.4, "centre_eV": -3.55, "lower_mark_eV": -5.3, "upper_mark_eV": -1.8}, "P 3p": {"electrons_per_atom": 4.1, "centre_eV": -3.72, "lower_mark_eV": -7.1, "upper_mark_eV": -0.8}}, "states_at_the_fermi_level_per_eV_per_atom": 0.34, "mean_states_per_eV_per_atom_in_ranges_from_the_fermi_level": {"−1.5 to 0 eV": 0.41, "−0.3 to 0 eV": 0.39, "0 to 0.3 eV": 0.24, "0 to 1.5 eV": 0.2}, "shares_at_the_fermi_level_percent": {"P 3p": 51, "Ca 3d": 21, "Pd 4d": 19, "the rest": 8}, "states_at_the_fermi_level_per_eV_per_atom_of_its_element": {"Ca 3d": 0.22, "Pd 4d": 0.29, "P 3p": 0.4}}, "ground_state": {"method": "r²SCAN", "program": "our DFT code", "energy_above_hull_meV_per_atom": 10, "magnetic_order": "none"}, "notes_on_the_results": {"notes": ["Within 1.5 eV of the Fermi level the density of states, per eV and atom and averaged over about 0.1 eV, is highest (0.61) at −1.35 eV. Within 1.5 eV of the Fermi level it is lowest (0.065) at +0.80 eV."]}, "run_times": {"this_property": ["Our DFT code, r²SCAN single point with density of states, 2 runs (9 atoms, 405 k-points, 2,601-point k-mesh for the density of states): 34 to 35 s each on 16 vCPUs (AMD EPYC).", "Of these, the runs added for the analysis of the shells (methods run: r²SCAN) used 9.3 vCPU-minutes.", "Of these, the runs added for the analysis of the Fermi level (methods run: r²SCAN) used 9.1 vCPU-minutes.", "A calculation may also rest on runs that weren't added for it."]}}